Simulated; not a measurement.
{"formula": "CuAlSe2", "space_group": "I-42d", "property": "point defect", "of": {"defect": "Cr on Cu's site"}, "method": {"name": "DD-RSH-CAM supercell at one k-point, with the atoms held where r²SCAN left them after a search in PBEsol, and corrected for its size", "program": "VASP 6.6.1, with our DFT code for the band gap and the permittivities, and pydefect 0.10.1 for the correction", "known_error": "Only four levels of V to Ni in semiconductors were checked, which were 0.5 eV from measured ones on average and up to 1.2."}, "notes": ["Charges from +3 to −3 were calculated, in a supercell of 48 atoms whose images lie 10.4 Å apart. There, at one k-point, VASP relaxed 36 defect structures with PBEsol, and then, with r²SCAN, the best at each charge that the defect held. A relaxation stops, often at its first step in the second functional, once it is predicted to gain under 4 meV more in the first or 8 meV in the second, and that gain is counted. One that runs out of steps may have up to 50 meV left. The size correction (after Kumagai and Oba) uses a static permittivity of 8.8 to 9.0 by axis.", "Where Cr has a partly filled d or f shell, its levels are less sure, since its structures and spins are r²SCAN's, and a hybrid too can misplace such a shell.", "Only the nearest neighbours are listed, so longer bonds may be left out.", "The remaining notes are on the crystal's structure and ground state.", "r²SCAN puts Cu's and Ag's filled d levels too high, so such a compound's gap is typically 0.6 to 1.1 eV too narrow, and can close."], "values": {"host_band_gap_eV": 3.04, "stable_charges": [1, 0], "transition_levels": [{"charges": "+1/0", "above_valence_band_eV": 1.58, "below_conduction_band_eV": 1.46}]}, "structure": {"cell": {"a": 5.595, "c": 11.046}, "sites": [["Cu", "4a", 0, 0, 0], ["Al", "4b", 0, 0, 0.5], ["Se", "8d", 0.2526, 0.25, 0.125]], "relaxed_in": "r²SCAN", "starting_structure": "a measured one from the Crystallography Open Database"}, "ground_state": {"method": "r²SCAN", "program": "our DFT code", "energy_above_hull_meV_per_atom": 0, "magnetic_order": "none"}, "notes_on_the_results": {"notes": ["VASP then ran DD-RSH-CAM on five of the defect's structures and on the perfect cell, with the atoms held. Those are the states that were stable in r²SCAN or might become so, and the hybrid hasn't tested any other charge. The valence-band top is the perfect cell's highest level, moved by r²SCAN's step from its k-point to the true top, and the gap of 3.0 eV is DD-RSH-CAM's by our DFT code. DD-RSH-CAM's share of exact exchange falls from 100% at short range to 14% at long range, which is the inverse of the crystal's electronic permittivity, and is half way between at 0.4 Å. In our tests DD-RSH-CAM gives Cu₂O its measured gap, but makes those of CuCl, CuBr and CuI 0.5 to 0.8 eV too wide.", "As the Fermi level rises through the gap, the defect's charge goes from +1 to 0. (+1/0) lies 1.58 eV above the valence-band top and 1.46 eV below the conduction-band bottom. No negative state was found to be stable in the gap.", "Counting from the valence-band top, the study from r²SCAN's energies, in HSE06's gap of 2.3 eV, has (+1/0) at 0.89 eV. That puts (+1/0) 1.39 eV below HSE06's conduction-band bottom.", "At a charge of +1, with four unpaired electrons and 97% of the atoms' spin on one Cr, it has 4 Se at 2.51 Å, where Cu had 4 Se at 2.42 Å. At a charge of 0, with five unpaired electrons and 96% of the atoms' spin on one Cr, it has 4 Se at 2.54 Å, where Cu had 4 Se at 2.42 Å.", "In DD-RSH-CAM some of the charge is in a band at a charge of +2, so that state is left out."]}, "run_times": {"this_property": ["Our DFT code, r²SCAN DFPT permittivity and Born charges with their ground state (8 atoms, 5×5×5 k-mesh, 6×6×6 k-mesh for the field's response in a reduced basis): 66 s on 16 vCPUs (AMD EPYC).", "Our DFT code, RPA@r²SCAN dielectric matrix at one q-point with its ground state (8 atoms, 4 k-points, 721 empty bands, 150 eV screening cutoff): 11 s on 16 vCPUs (AMD EPYC).", "Our DFT code, DD-RSH-CAM single point (8 atoms, 75 k-points): 20 s on 16 vCPUs (AMD EPYC).", "Our DFT code, DD-RSH-CAM's screened stand-in single point with band energies (8 atoms, 75 k-points, bands at 1 k-point): 27 s on 16 vCPUs (AMD EPYC).", "Our DFT code, r²SCAN single point (8 atoms, 75 k-points): 9 s on 4 vCPUs (Intel Xeon).", "Our DFT code, HSE06 single point with band energies (8 atoms, 75 k-points, bands at 1 k-point): 74 s on 16 vCPUs (Intel Xeon).", "Our DFT code, r²SCAN single point with band energies (8 atoms, 147 k-points, bands at 4 k-points): 14 s on 4 vCPUs (Intel Xeon).", "Our DFT code, r²SCAN DFPT Γ-point phonons, permittivity and Born charges with their ground state (8 atoms, 5×5×5 k-mesh, 6×6×6 k-mesh for the field's response in a reduced basis): 4.8 min on 16 vCPUs (Intel Xeon).", "pydefect, finite-size charge corrections, 42 runs: 2 to 3 s each on 4 vCPUs, summing to 92 s.", "Its runs, timed or not, include those on the perfect crystal, and the semilocal search for the defect's structures."]}}